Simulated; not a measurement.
{"series": "Reductive elimination of H–NHtBu from MH2(NHtBu), in the gas", "what_changes": "the central atom, M", "about": "These values are gathered from the members' own records, and the series may have further members that aren't given here. A pair of members is compared in the methods that have both. The methods disagree on it if two put it in opposite orders, each by more than any stated margin, and it's otherwise too close to tell if one is within that margin. Signs are counted likewise. A percentage is null where the mean size is within the margin. Agreement between methods doesn't show that they're right.", "quantities": [{"quantity": "the reaction's enthalpy at 298 K, in kJ/mol", "methods_and_checks": ["Single points, in Gaussian bases, on PBE0-D3(BJ) structures, with shared vibrational and spin–orbit terms. CCSD(T) is in a triple-zeta basis, with MP2's correction to quadruple zeta. A member may never have been made. The check that follows covers only the members that are marked as within it. On 16 measured enthalpies of reductive elimination (of H2, CH4, SiH4 or a halogen, mostly from groups 13 and 14), ωB97M-V is off by a mean of 11 kJ/mol (3.7%), and passes the marks that were set beforehand."], "members": [{"member": "BH2(NHtBu)", "note": "The DFT code warned of the saddle in ωB97M-V (changed spin), so that method's value is less sure. Its own record has more doubts.", "ωB97M-V": 499.3, "PBE0-D3(BJ)": 519.8, "r²SCAN-D4": 520.7, "ωB97M(2)": 504.5, "CCSD(T)": 480.1}, {"member": "AlH2(NHtBu)", "ωB97M-V": 207.4, "PBE0-D3(BJ)": 212.4, "r²SCAN-D4": 233.6, "ωB97M(2)": 209.8, "CCSD(T)": 209.8}, {"member": "GaH2(NHtBu)", "ωB97M-V": 107.1, "PBE0-D3(BJ)": 114.6, "r²SCAN-D4": 131.3, "ωB97M(2)": 118.6, "CCSD(T)": 113.2}, {"member": "InH2(NHtBu)", "ωB97M-V": 25.8, "PBE0-D3(BJ)": 22.5, "r²SCAN-D4": 34.1, "ωB97M(2)": 27.0, "CCSD(T)": 17.1}, {"member": "PH2(NHtBu)", "ωB97M-V": 212.8, "PBE0-D3(BJ)": 202.6, "r²SCAN-D4": 195.7, "ωB97M(2)": 206.3, "CCSD(T)": 196.0}, {"member": "AsH2(NHtBu)", "ωB97M-V": 115.4, "PBE0-D3(BJ)": 120.0, "r²SCAN-D4": 117.0, "ωB97M(2)": 124.4, "CCSD(T)": 115.6}, {"member": "SbH2(NHtBu)", "ωB97M-V": 69.4, "PBE0-D3(BJ)": 71.5, "r²SCAN-D4": 67.7, "ωB97M(2)": 76.0, "CCSD(T)": 69.9}, {"member": "BiH2(NHtBu)", "note": "BiH has a degenerate ground state, whose spin–orbit lowering (about 30 kJ/mol to first order) is treated only roughly, and may be missed in part or wholly. Every method shares that error.", "ωB97M-V": -27.4, "PBE0-D3(BJ)": -22.2, "r²SCAN-D4": -25.6, "ωB97M(2)": -21.6, "CCSD(T)": -22.8}], "agreement": {"margin": 4.0, "all methods": {"on_each_member's_sign": {"agree": 8, "disagree": 0}, "on_each_pair's_order": {"agree": 26, "disagree": 2}}, "PBE0-D3(BJ) against ωB97M-V": {"on_each_member's_sign": {"agree": 8, "disagree": 0}, "on_each_pair's_order": {"agree": 27, "disagree": 1}, "mean_difference": 3.92, "mean_absolute_difference_as_percent_of_the_mean_size": 4.6, "mean_absolute_difference_in_changes_between_members_as_percent_of_their_mean_size": 5.5}, "r²SCAN-D4 against ωB97M-V": {"on_each_member's_sign": {"agree": 8, "disagree": 0}, "on_each_pair's_order": {"agree": 26, "disagree": 2}, "mean_difference": 8.09, "mean_absolute_difference_as_percent_of_the_mean_size": 8.1, "mean_absolute_difference_in_changes_between_members_as_percent_of_their_mean_size": 9.9}, "ωB97M(2) against ωB97M-V": {"on_each_member's_sign": {"agree": 8, "disagree": 0}, "on_each_pair's_order": {"agree": 27, "disagree": 0, "too_close_to_tell": 1}, "mean_difference": 4.4, "mean_absolute_difference_as_percent_of_the_mean_size": 3.8, "mean_absolute_difference_in_changes_between_members_as_percent_of_their_mean_size": 3.5}, "CCSD(T) against ωB97M-V": {"on_each_member's_sign": {"agree": 8, "disagree": 0}, "on_each_pair's_order": {"agree": 26, "disagree": 1, "too_close_to_tell": 1}, "mean_difference": -3.86, "mean_absolute_difference_as_percent_of_the_mean_size": 4.6, "mean_absolute_difference_in_changes_between_members_as_percent_of_their_mean_size": 6.3}}}, {"quantity": "the saddle point's enthalpy over the separate reactants at 298 K, in kJ/mol", "methods_and_checks": ["Single points, in Gaussian bases, on PBE0-D3(BJ) structures, with shared vibrational and spin–orbit terms. CCSD(T) is in a triple-zeta basis, with MP2's correction to quadruple zeta. A member may never have been made. The check that follows covers only the members that are marked as within it. A check on 9 measured activation energies (of β-hydride elimination from alkyls of B, Al and Ga, and of the decay of SiH4, Si2H6 and GeH4) missed its marks, as only 5 gave a saddle in PBE0. With ωB97M-V added for such saddles, 9 of the same cases give one, and ωB97M-V is off by a mean of 10 kJ/mol (6.3%), and most on Si2H6, whose saddle lies under its products. Its changes between like molecules are 83% off, and too few are clear for a verdict."], "members": [{"member": "BH2(NHtBu)", "note": "In enthalpy the saddle lies below the separate products, so parting those takes more than this barrier. The DFT code warned of the saddle in ωB97M-V (changed spin), so that method's value is less sure. The DFT code warned of the saddle in ωB97M(2) (changed spin), so that method's value is less sure. The DFT code warned of the saddle in r²SCAN-D4 (changed spin, unstable start), so that method's value is less sure. Its own record has more doubts.", "ωB97M-V": 433.3, "PBE0-D3(BJ)": 429.2, "r²SCAN-D4": 425.8, "ωB97M(2)": 440.5, "CCSD(T)": 432.3}, {"member": "AlH2(NHtBu)", "ωB97M-V": 286.2, "PBE0-D3(BJ)": 267.3, "r²SCAN-D4": 263.5, "ωB97M(2)": 287.5, "CCSD(T)": 276.8}, {"member": "GaH2(NHtBu)", "ωB97M-V": 250.7, "PBE0-D3(BJ)": 235.6, "r²SCAN-D4": 227.5, "ωB97M(2)": 252.0, "CCSD(T)": 240.5}, {"member": "InH2(NHtBu)", "ωB97M-V": 208.3, "PBE0-D3(BJ)": 187.4, "r²SCAN-D4": 176.0, "ωB97M(2)": 202.8, "CCSD(T)": 189.5}, {"member": "PH2(NHtBu)", "note": "The saddle is a singlet, and leads to products of that spin or to their complex. Reaching the triplet product needs a change of spin, and a saddle in that spin may lie lower.", "ωB97M-V": 228.4, "PBE0-D3(BJ)": 217.8, "r²SCAN-D4": 212.0, "ωB97M(2)": 228.6, "CCSD(T)": 226.3}, {"member": "AsH2(NHtBu)", "note": "The saddle is a singlet, and leads to products of that spin or to their complex. Reaching the triplet product needs a change of spin, and a saddle in that spin may lie lower.", "ωB97M-V": 186.2, "PBE0-D3(BJ)": 175.8, "r²SCAN-D4": 169.5, "ωB97M(2)": 185.5, "CCSD(T)": 180.9}, {"member": "SbH2(NHtBu)", "note": "The saddle is a singlet, and leads to products of that spin or to their complex. Reaching the triplet product needs a change of spin, and a saddle in that spin may lie lower.", "ωB97M-V": 179.5, "PBE0-D3(BJ)": 166.0, "r²SCAN-D4": 159.7, "ωB97M(2)": 175.6, "CCSD(T)": 170.3}, {"member": "BiH2(NHtBu)", "note": "The saddle is a singlet, and leads to products of that spin or to their complex. Reaching the triplet product needs a change of spin, and a saddle in that spin may lie lower. BiH has a degenerate ground state, whose spin–orbit lowering (about 30 kJ/mol to first order) is treated only roughly, and may be missed in part or wholly. Every method shares that error.", "ωB97M-V": 146.6, "PBE0-D3(BJ)": 134.3, "r²SCAN-D4": 129.8, "ωB97M(2)": 141.3, "CCSD(T)": 136.9}], "agreement": {"margin": 4.0, "all methods": {"on_each_member's_sign": {"agree": 8, "disagree": 0}, "on_each_pair's_order": {"agree": 28, "disagree": 0}}, "PBE0-D3(BJ) against ωB97M-V": {"on_each_member's_sign": {"agree": 8, "disagree": 0}, "on_each_pair's_order": {"agree": 28, "disagree": 0}, "mean_difference": -13.2, "mean_absolute_difference_as_percent_of_the_mean_size": 5.5, "mean_absolute_difference_in_changes_between_members_as_percent_of_their_mean_size": 6.3}, "r²SCAN-D4 against ωB97M-V": {"on_each_member's_sign": {"agree": 8, "disagree": 0}, "on_each_pair's_order": {"agree": 28, "disagree": 0}, "mean_difference": -19.4, "mean_absolute_difference_as_percent_of_the_mean_size": 8.1, "mean_absolute_difference_in_changes_between_members_as_percent_of_their_mean_size": 8.3}, "ωB97M(2) against ωB97M-V": {"on_each_member's_sign": {"agree": 8, "disagree": 0}, "on_each_pair's_order": {"agree": 28, "disagree": 0}, "mean_difference": -0.675, "mean_absolute_difference_as_percent_of_the_mean_size": 1.3, "mean_absolute_difference_in_changes_between_members_as_percent_of_their_mean_size": 5.0}, "CCSD(T) against ωB97M-V": {"on_each_member's_sign": {"agree": 8, "disagree": 0}, "on_each_pair's_order": {"agree": 28, "disagree": 0}, "mean_difference": -8.21, "mean_absolute_difference_as_percent_of_the_mean_size": 3.4, "mean_absolute_difference_in_changes_between_members_as_percent_of_their_mean_size": 6.5}}}]}